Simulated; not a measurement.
{"formula": "MoPd6Zn", "space_group": "P4/mmm", "property": "relaxed structure and formation energy", "method": {"name": "r²SCAN", "program": "dft", "known_error": "On alloys and other crystals with few anions or none in our tests, it missed measured formation enthalpies by 0.05 eV per atom and volumes by 1.5% on average. Its competing phases and elements may have used any of our builds. Put on one zero, their energies agreed within 0.13 meV per atom in nine of ten, but about one magnetic run in fifty ended in another state."}, "notes": ["A learned potential took the relaxation's first steps, and DFT finished it. No distortion of lower symmetry was looked for, except any that an order of spins or orbitals brings, so the crystal may be unstable against one.", "The hull is built from a list of measured and predicted phases of these elements, in the same method. Most of those were relaxed by a learned potential and then loosely by DFT, which in a few left the potential's cell as it was.", "In our tests the cohesive energies of 22 transition metals missed by 0.4 eV per atom on average, and a compound carries its elements' errors in proportion.", "The states at the Fermi level are averaged over about 0.1 eV.", "A label such as Pd1 counts that element's sites, in the structure's order.", "The formation energy is relative to bcc Mo, fcc Pd (ferromagnetic in r²SCAN, unlike the real metal; the moments lower that metal by about 10 meV per Pd atom) and hcp Zn.", "Our list of phases has no other structure of this formula, so none was compared.", "r²SCAN can give a metal moments that are too large, or that the real one lacks, and can choose the wrong order."], "caution": "Some of these results are doubtful; see the notes after them.", "values": {"formation_energy_eV_per_atom": -0.224, "energy_above_hull_meV_per_atom": 10, "cohesive_energy_eV_per_atom": 4.19, "band_gap_eV": 0.0, "states_at_fermi_level_per_eV_per_atom": 0.36, "unenhanced_sommerfeld_coefficient_mJ_per_K2_per_mol_of_atoms": 0.85, "density_g_per_cm3": 11.3, "volume_Å3_per_atom": 14.7, "magnetic_order": "antiferromagnetic", "kind_of_order_is_decided_in_this_method": false, "net_moment_μB_per_formula_unit": 0.0, "dimensions_of_bonding": 3, "is_polar": false, "nearest_neighbours_Å": {"Mo–Pd": 2.72, "Pd–Pd": 2.72, "Pd–Zn": 2.75}, "neighbours": {"Mo": "12 Pd (8 at 2.72 and 4 at 2.75 Å) [cuboctahedron]", "Pd1": "8 Pd at 2.72 Å and 4 Mo at 2.75 Å [cuboctahedron]", "Pd2": "4 Zn at 2.75 Å and 8 Pd at 2.77 Å [cuboctahedron]", "Pd3": "2 Mo at 2.72 Å, 8 Pd (2 at 2.72, 4 at 2.75 and 2 at 2.77 Å) and 2 Zn at 2.77 Å [cuboctahedron]", "Zn": "12 Pd (4 at 2.75 and 8 at 2.77 Å) [cuboctahedron]"}, "shortest_distances_of_other_pairs_Å": {"Mo–Zn": 3.89, "Mo–Mo": 3.89, "Zn–Zn": 3.89}, "lowest_mixture_of_other_formulas": [{"formula": "MoPd8", "space_group": "I4/mmm", "share_of_atoms": 0.375, "formation_energy_eV_per_atom": -0.092, "structure_is_from": "Alexandria"}, {"formula": "Pd2Zn", "space_group": "Pnma", "share_of_atoms": 0.375, "formation_energy_eV_per_atom": -0.48, "structure_is_from": "the Materials Project"}, {"formula": "MoPd2", "space_group": "Immm", "share_of_atoms": 0.25, "formation_energy_eV_per_atom": -0.079, "structure_is_from": "the Materials Project"}], "energy_above_that_mixture_meV_per_atom": 10}, "structure": {"cell": {"a": 3.89, "c": 7.771}, "sites": [["Mo", "1a", 0, 0, 0], ["Pd", "1c", 0.5, 0.5, 0], ["Pd", "1d", 0.5, 0.5, 0.5], ["Pd", "4i", 0, 0.5, 0.2455], ["Zn", "1b", 0, 0, 0.5]], "relaxed_in": "r²SCAN", "before_relaxation": {"source": "a calculated one from the Alexandria database", "space_group": "P4/mmm", "cell": {"a": 3.926, "c": 7.852}, "sites": [["Mo", "1a", 0, 0, 0], ["Pd", "1c", 0.5, 0.5, 0], ["Pd", "1d", 0.5, 0.5, 0.5], ["Pd", "4i", 0, 0.5, 0.2448], ["Zn", "1b", 0, 0, 0.5]]}}, "notes_on_the_results": {"notes": ["The magnetic order is undecided, since the lowest states are too close to rank with confidence."]}, "run_times": {"relaxation_and_ground_state": ["The learned potential PET-MAD, first guess at the structure, which DFT may not use (8 atoms): 10 s on 4 vCPUs (AMD EPYC).", "r²SCAN single point, 12 runs: from 8 s (8 atoms, 294 k-points, light settings) to 53 s (16 atoms, 196 k-points, spin-polarised, light settings) on 4 vCPUs (Intel Xeon), summing to 5.7 min.", "r²SCAN single point, 2 runs (spin-polarised): 14 s (16 atoms, 392 k-points) and 48 s (32 atoms, 108 k-points, light settings) on 16 vCPUs (AMD EPYC).", "r²SCAN relaxation (8 atoms, 300 k-points, spin-polarised, 4 steps): 13 s on 16 vCPUs (Intel Xeon).", "r²SCAN single point, 2 runs (16 atoms, spin-polarised, light settings): 19 s (150 k-points) and 37 s (192 k-points) on 16 vCPUs.", "r²SCAN single point with band energies (16 atoms, 392 k-points, bands at 111 k-points, spin-polarised): 73 s on 16 vCPUs (Intel Xeon).", "Together these used 78 vCPU-minutes."]}}